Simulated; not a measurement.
{"formula": "CaLaPd5P2", "space_group": "P4/mmm", "property": "relaxed structure and formation energy", "method": {"name": "r²SCAN", "program": "dft", "known_error": "On compounds other than oxides and halides in our tests, it missed measured formation enthalpies by 0.06 eV per atom and volumes by 1.6% on average. Its competing phases and elements may have used any of our builds. Put on one zero, their energies agreed within 0.13 meV per atom in nine of ten, but about one magnetic run in fifty ended in another state."}, "notes": ["A learned potential took the relaxation's first steps, and DFT finished it. No distortion of lower symmetry was looked for, except any that an order of spins or orbitals brings, so the crystal may be unstable against one.", "The hull is built from a list of measured and predicted phases of these elements, in the same method. Most of those were relaxed by a learned potential and then loosely by DFT, which in a few left the potential's cell as it was.", "In our tests the cohesive energies of 22 transition metals missed by 0.4 eV per atom on average, and a compound carries its elements' errors in proportion.", "The states at the Fermi level are averaged over about 0.1 eV.", "A label such as Pd1 counts that element's sites, in the structure's order.", "Our list of phases has no other structure of this formula, so none was compared."], "values": {"formation_energy_eV_per_atom": -0.928, "energy_above_hull_meV_per_atom": 66, "cohesive_energy_eV_per_atom": 4.63, "band_gap_eV": 0.0, "states_at_fermi_level_per_eV_per_atom": 0.18, "unenhanced_sommerfeld_coefficient_mJ_per_K2_per_mol_of_atoms": 0.42, "density_g_per_cm3": 8.23, "volume_Å3_per_atom": 17.33, "magnetic_order": "none", "dimensions_of_bonding": 3, "is_polar": false, "nearest_neighbours_Å": {"P–P": 2.31, "Pd–P": 2.42, "Ca–Pd": 2.93, "Pd–Pd": 2.93, "La–Pd": 3.15}, "neighbours": {"Ca": "12 Pd (8 at 2.93 and 4 at 2.99 Å) [cuboctahedron]", "La": "8 Pd at 3.15 Å and 8 P at 3.21 Å", "Pd1": "8 Pd at 2.93 Å, 4 Ca at 2.99 Å and 2 P at 3.21 Å", "Pd2": "2 P at 2.42 Å (122° apart), 2 Ca at 2.93 Å, 6 Pd (2 at 2.93 and 4 at 2.99 Å) and 2 La at 3.15 Å", "P": "1 P at 2.31 Å, 5 Pd (4 at 2.42 and 1 at 3.21 Å) and 4 La at 3.21 Å"}, "lowest_mixture_of_other_formulas": [{"formula": "Ca2Pd6P", "space_group": "R-3m", "share_of_atoms": 0.5, "formation_energy_eV_per_atom": -0.799, "structure_is_by_analogy": true}, {"formula": "La2Pd4P3", "space_group": "I-4m2", "share_of_atoms": 0.5, "formation_energy_eV_per_atom": -1.188, "structure_is_by_analogy": true}], "energy_above_that_mixture_meV_per_atom": 66}, "structure": {"cell": {"a": 4.228, "c": 8.725}, "sites": [["Ca", "1a", 0, 0, 0], ["La", "1b", 0, 0, 0.5], ["Pd", "1c", 0.5, 0.5, 0], ["Pd", "4i", 0, 0.5, 0.2325], ["P", "2h", 0.5, 0.5, 0.3674]], "relaxed_in": "r²SCAN", "before_relaxation": {"source": "a calculated one from the Alexandria database", "space_group": "P4/mmm", "cell": {"a": 4.238, "c": 8.831}, "sites": [["Ca", "1a", 0, 0, 0], ["La", "1b", 0, 0, 0.5], ["Pd", "1c", 0.5, 0.5, 0], ["Pd", "4i", 0, 0.5, 0.2344], ["P", "2h", 0.5, 0.5, 0.3697]]}}, "notes_on_the_results": {"notes": ["Through its 8 P, La shares faces with 4 La, and edges with 4 La. That count leaves out Ca and Pd.", "The formation energy is relative to fcc Ca, double hcp La, fcc Pd (ferromagnetic in r²SCAN, unlike the real metal; the moments lower that metal by about 10 meV per Pd atom) and black P (measured enthalpies usually start from red P or else from white P, which lies higher).", "No lower state came from starting with parallel spins."]}, "run_times": {"relaxation_and_ground_state": ["The learned potential PET-MAD, first guess at the structure, which DFT may not use (9 atoms): 16 s on 4 vCPUs (AMD EPYC).", "r²SCAN single point, 5 runs (9 atoms): from 8 s (64 k-points, spin-polarised) to 15 s (576 k-points) on 4 vCPUs (AMD EPYC), summing to 57 s.", "r²SCAN relaxation (9 atoms, 216 k-points, 5 steps): 15 s on 4 vCPUs (AMD EPYC).", "r²SCAN single point with band energies (9 atoms, 294 k-points, bands at 148 k-points): 9 s on 16 vCPUs (AMD EPYC).", "Together these used 8.3 vCPU-minutes."]}}